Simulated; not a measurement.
{"formula": "Ca3CuNi2(PO4)4", "space_group": "C2/c", "property": "band gap", "method": {"name": "HSE06, without phonons or spin–orbit coupling", "program": "dft", "known_error": "In our tests on 44 magnetic insulators of 3d metals, HSE06 missed the measured gap, mostly an edge of absorption, by 0.7 eV on average, and was usually too wide."}, "notes": ["Whether the gap is direct is judged in the zone of the magnetic cell, which is twice as large as the crystal's primitive cell and folds its bands.", "Excitations within a partly filled d shell can absorb light far below this gap.", "The remaining notes are on the crystal's structure and ground state.", "r²SCAN+U can choose the wrong magnetic order, or give one to a crystal that really has none."], "values": {"band_gap_eV": 4.03, "gap_type": "direct", "least_direct_gap_eV": 4.03, "sizes_of_the_largest_moments_within_atomic_spheres_μB": {"Ni": 1.7, "Cu": 0.76}}, "structure": {"cell": {"a": 17.874, "b": 4.796, "c": 16.806, "beta": 117.88}, "sites": [["Ca", "4e", 0, 0.2053, 0.25], ["Ca", "8f", 0.1549, 0.1957, 0.1383], ["Cu", "4c", 0.25, 0.25, 0], ["Ni", "8f", 0.0969, 0.2083, 0.4672], ["P", "8f", 0.0216, 0.3018, 0.6104], ["P", "8f", 0.2175, 0.2461, 0.3736], ["O", "8f", 0.0167, 0.3753, 0.1202], ["O", "8f", 0.0495, 0.1557, 0.6994], ["O", "8f", 0.066, 0.2018, 0.9631], ["O", "8f", 0.0917, 0.2567, 0.5817], ["O", "8f", 0.1308, 0.279, 0.3701], ["O", "8f", 0.2171, 0.0662, 0.5478], ["O", "8f", 0.2179, 0.3364, 0.2875], ["O", "8f", 0.2508, 0.0554, 0.8996]], "relaxed_in": "r²SCAN+U (U = 2.4 eV on Ni)", "starting_structure": "a calculated one from the Open Quantum Materials Database"}, "ground_state": {"method": "r²SCAN+U", "program": "dft", "energy_above_hull_meV_per_atom": 0, "band_gap_eV": 1.97, "magnetic_order": "antiferromagnetic"}, "run_times": {"this_property": ["HSE06 single point with band energies (104 atoms, 4 k-points, bands at 3 k-points, spin-polarised): 4.2 min on 32 vCPUs (AMD EPYC)."]}}